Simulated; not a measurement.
{"subject": "Diffusion of Li along the coincidence interface of Cu(111) with β-Si3N4(0001)", "series": ["Solutes and the host's own atoms diffusing along the coincidence interface of Cu(111) with β-Si3N4(0001), in which the moving element changes", "Diffusion of Li along interfaces of Cu (fcc), in which the liner or cap changes"], "method": "Plane-wave PAW r²SCAN, at a cutoff of 510 eV, with no spin–orbit coupling, zero-point energy, tunnelling or entropy. The periodic cell has 116 sites and one defect, 7.6 Å from its images. Its size is fixed, as are the atoms at its second interface, 14.0 Å away through the Cu and 11.9 Å on the other side. The perfect crystal's cell has 108 sites, and meshes that are about as dense. A learned potential proposed the defect's forms and the hops between them, some of several atoms at once, from 4.5 Å into the Cu, where heights are negative, to 1.0 Å beyond the interface. The guest wasn't tried on the sites of the Si3N4 or inside that, where it may lie lower. An optimiser of ours then relaxed on r²SCAN's forces the forms that might be lowest, and the forms and saddles of the lowest routes, aiming at 0.03 eV/Å, on 6 k-points and with a Gaussian smearing of 0.25 eV. Those runs had no spin. It passed by those of the host's hops that the potential, corrected by the case's DFT results, put about 0.3 eV or more under their route's top. Hops in which atoms pass from site to site in a ring round the cell were left out. Each relaxed hop was traced from end to end, in steps that move no atom by more than about 1 Å, so a short one may have no points but its ends and its top. No frequencies were calculated. Each energy is a single point on 42 k-points, with a search for lower electronic states, extrapolated from a smearing of 0.15 eV. There the program solves a few k-points and interpolates to the rest, and the search's trials take a coarser mesh. The other methods are such single points on r²SCAN's deciding structures, on 42 k-points, scaled to their own volume of Cu: PBEsol (480 eV, lengths × 0.9964) and RPBE (480 eV, lengths × 1.0269). Lengths, charges and moments are r²SCAN's. A route is a chain of hops that carries Li on without end, at least partly along the named direction, and its migration barrier is its highest point over that defect's lowest form. A guest and its vacancy or extra atom travel together, within about half the cell's width, so routes on which they part are left out. Each activation energy counts from the lowest state in its own cell, so where the interface binds the mover it can have a higher one than the crystal and still carry more. An activation energy adds the cost of forming that defect from the lowest state of Li in the same cell, with the host's atoms taken from or given to the perfect crystal.", "known_errors": "In random cases without a gap, a second search, twice as hard and on another potential, changed the easiest direction's value by 0.03 eV on average (2% of the mean value), and by over 0.1 eV in 4 of 32, and the other direction's by 0.02 eV on average (1% of the mean value), and by over 0.1 eV in 3 of 32. In tests, mostly of metals' grain boundaries, a new search in a cell of about twice the area changed the easiest direction's value by 0.15 eV on average (8% of the mean value), and by over 0.1 eV in 7 of 12, and the other direction's by 0.13 eV on average (6% of the mean value), and by over 0.1 eV in 3 of 11. One ordered boundary or interface at 0 K isn't a real one, which is more disordered and has many routes.", "lab_check": "This sort missed its lab check, of activation energies along wires' interfaces. Differences between liners or caps were off by 0.39 eV, or 128% of their measured size. Real liners and caps are often amorphous, and ours are crystals.", "clean_interface": {"method": "r²SCAN", "surface_cells_of_wire_and_partner": [9, 1], "angle_between_their_shortest_lattice_vectors_deg": 0.0, "wire_strain_percent": 0, "partner_principal_strains_percent": [-0.3, -0.3], "wire_thickness_A": 14.0, "partner_thickness_A": 11.8, "wire_atoms_in_a_full_layer": 9, "wire_atoms_added_at_the_interface": -3, "wires_outer_layers": [{"atoms": 6, "spacing_from_the_partners_first_layer_A": 1.36}], "pairs_across_the_interface": {"Cu-N": {"shortest_A": 2.0, "within_2.44_A": {"pairs_per_nm2": 12.0, "mean_A": 2.01}}, "Cu-Si": {"shortest_A": 2.43, "within_2.92_A": {"pairs_per_nm2": 12.0, "mean_A": 2.51}}}, "work_of_parting_one_layer_within_the_wire_J_m2": 2.68, "found_by": "learned potentials' searches over translations and the number of the wire's atoms, with the lowest forms relaxed in r²SCAN. The orientation and termination were chosen, and the interface was kept sharp."}, "doubts": ["Some of these results are doubtful; see the notes after them."], "in_the_perfect_crystal": [{"defect": "Li on a site", "searched": {"PET-MAD": {"starts": 5, "forms": 1}, "r²SCAN": {"forms": 1}}, "forms": [{"form": "A", "Li": {"neighbours_A": {"Cu": [2.54, 2.54, 2.54, 2.54, 2.54, 2.54, 2.54, 2.54, 2.54, 2.54, 2.54, 2.54]}, "next_atom_beyond_those_A": 3.56, "Voronoi_volume_A3": 11.6, "from_the_nearest_Cu_site_A": 0.0, "Bader_charge_e": 0.84}, "over_the_lowest_form_eV": {"r²SCAN": 0.0}}], "lowest_form_over_the_lowest_state_of_Li_here_eV": {"r²SCAN": 0.0, "PBEsol": 0.0, "RPBE": 0.0}}, {"defect": "Li in place of Cu, with one Cu vacancy", "searched": {"PET-MAD": {"starts": 20, "forms": 9, "paths": 26}, "r²SCAN": {"forms": 9, "paths": 2, "further_tops_looked_at": 8}}, "forms": [{"form": "A", "Li": {"neighbours_A": {"Cu": [2.5, 2.5, 2.5, 2.5, 2.53, 2.53, 2.59, 2.59, 2.59, 2.59, 2.65]}, "next_atom_beyond_those_A": 3.43, "Voronoi_volume_A3": 12.8, "from_the_nearest_Cu_site_A": 0.14, "Bader_charge_e": 0.84}, "emptiest_Cu_site_before_it_was_emptied": {"neighbours_A": {"Cu": [2.53, 2.53, 2.53, 2.53, 2.53, 2.53, 2.53, 2.53, 2.53, 2.53, 2.53, 2.53]}, "next_atom_beyond_those_A": 3.58, "Voronoi_volume_A3": 11.4}, "nearest_atom_to_that_site_now_A": 2.39, "Li_to_that_A": 2.39, "over_the_lowest_form_eV": {"r²SCAN": 0.0}}, {"form": "B", "Li": {"neighbours_A": {"Cu": [2.53, 2.53, 2.53, 2.53, 2.54, 2.54, 2.54, 2.54, 2.54, 2.54, 2.55, 2.56]}, "next_atom_beyond_those_A": 3.55, "Voronoi_volume_A3": 11.6, "from_the_nearest_Cu_site_A": 0.02, "Bader_charge_e": 0.84}, "emptiest_Cu_site_before_it_was_emptied": {"neighbours_A": {"Cu": [2.53, 2.53, 2.53, 2.53, 2.53, 2.53, 2.53, 2.53, 2.53, 2.53, 2.53, 2.53]}, "next_atom_beyond_those_A": 3.58, "Voronoi_volume_A3": 11.4}, "nearest_atom_to_that_site_now_A": 2.48, "Li_to_that_A": 5.04, "over_the_lowest_form_eV": {"r²SCAN": 0.02}}, {"form": "C", "Li": {"neighbours_A": {"Cu": [2.54, 2.54, 2.54, 2.54, 2.54, 2.54, 2.54, 2.54, 2.54, 2.54, 2.54, 2.54]}, "next_atom_beyond_those_A": 3.56, "Voronoi_volume_A3": 11.6, "from_the_nearest_Cu_site_A": 0.01, "Bader_charge_e": 0.84}, "emptiest_Cu_site_before_it_was_emptied": {"neighbours_A": {"Cu": [2.53, 2.53, 2.53, 2.53, 2.53, 2.53, 2.53, 2.53, 2.53, 2.53, 2.53, 2.53]}, "next_atom_beyond_those_A": 3.58, "Voronoi_volume_A3": 11.4}, "nearest_atom_to_that_site_now_A": 2.5, "Li_to_that_A": 6.19, "over_the_lowest_form_eV": {"r²SCAN": 0.04}}, {"form": "D", "Li": {"neighbours_A": {"Cu": [2.53, 2.53, 2.54, 2.54, 2.54, 2.54, 2.54, 2.54, 2.54, 2.55, 2.55, 2.55]}, "next_atom_beyond_those_A": 3.55, "Voronoi_volume_A3": 11.6, "from_the_nearest_Cu_site_A": 0.01, "Bader_charge_e": 0.84}, "emptiest_Cu_site_before_it_was_emptied": {"neighbours_A": {"Cu": [2.53, 2.53, 2.53, 2.53, 2.53, 2.53, 2.53, 2.53, 2.53, 2.53, 2.53, 2.53]}, "next_atom_beyond_those_A": 3.58, "Voronoi_volume_A3": 11.4}, "nearest_atom_to_that_site_now_A": 2.49, "Li_to_that_A": 4.37, "over_the_lowest_form_eV": {"r²SCAN": 0.04}}], "lowest_form_over_the_lowest_state_of_Li_here_eV": {"r²SCAN": 1.12, "PBEsol": 1.21, "RPBE": 0.97}, "main_hops": [{"hop": 1, "between_forms": ["A", "A"], "atoms_that_move_A": [["Li", 2.26]], "Li_at_the_top": {"neighbours_A": {"Cu": [2.33, 2.33, 2.33, 2.33, 2.76, 2.76, 2.77, 2.77]}, "next_atom_beyond_those_A": 3.29, "Voronoi_volume_A3": 14.5, "Bader_charge_e": 0.85}, "top_over_its_two_ends_eV": {"r²SCAN": [0.29, 0.29]}, "top_over_the_lowest_form_eV": {"r²SCAN": 0.29}}, {"hop": 2, "between_forms": ["A", "D"], "atoms_that_move_A": [["Cu", 2.46]], "Cu_at_the_top": {"neighbours_A": {"Cu": [2.33, 2.33, 2.33, 2.34, 2.7, 2.73, 2.73, 2.74]}, "next_atom_beyond_those_A": 3.2, "Voronoi_volume_A3": 14.3, "Bader_charge_e": 0.06}, "top_over_its_two_ends_eV": {"r²SCAN": [0.77, 0.73]}, "top_over_the_lowest_form_eV": {"r²SCAN": 0.77}}], "lowest_route_in_any_direction": {"hops_in_a_repeat": 7, "repeat_A": 2.53, "highest_hop": 2, "migration_barrier_eV": {"r²SCAN": 0.77, "PBEsol": 0.78, "RPBE": 0.66}}}, {"defect": "Li as an interstitial, or on a site beside an interstitial Cu atom", "not_calculated": "The learned potential put this defect's forms, and any routes that it found, over 1 eV above another's."}], "at_the_interface": [{"defect": "Li on a site", "searched": {"PET-MAD": {"starts": 21, "forms": 6}, "r²SCAN": {"forms": 1}}, "forms": [{"form": "A", "Li": {"height_A": -0.35, "neighbours_A": {"N": [1.93]}, "next_atom_beyond_those_A": 2.52, "Voronoi_volume_A3": 13.1, "from_the_nearest_Cu_site_A": 0.45, "Bader_charge_e": 0.87}, "over_the_lowest_form_eV": {"r²SCAN": 0.0}}], "lowest_form_over_the_lowest_state_of_Li_here_eV": {"r²SCAN": 0.0, "PBEsol": 0.0, "RPBE": 0.0}}, {"defect": "Li in place of Cu, with one Cu vacancy", "searched": {"PET-MAD": {"starts": 102, "forms": 68, "paths": 186}, "r²SCAN": {"forms": 13, "paths": 10, "further_tops_looked_at": 3}}, "forms": [{"form": "A", "Li": {"height_A": -0.07, "neighbours_A": {"N": [2.07, 2.22]}, "next_atom_beyond_those_A": 2.49, "Voronoi_volume_A3": 14.4, "from_the_nearest_Cu_site_A": 1.03, "Bader_charge_e": 0.88}, "emptiest_Cu_site_before_it_was_emptied": {"height_A": -0.68, "neighbours_A": {"N": [2.01]}, "next_atom_beyond_those_A": 2.46, "Voronoi_volume_A3": 12.8}, "nearest_atom_to_that_site_now_A": 2.01, "Li_to_that_A": 2.01, "over_the_lowest_form_eV": {"r²SCAN": 0.0}}, {"form": "B", "Li": {"height_A": -1.69, "neighbours_A": {"N": [2.29], "Cu": [2.47, 2.55, 2.57, 2.67, 2.75, 2.96], "Si": [2.78, 2.9]}, "next_atom_beyond_those_A": 2.99, "Voronoi_volume_A3": 14.9, "from_the_nearest_Cu_site_A": 1.15, "Bader_charge_e": 0.87}, "emptiest_Cu_site_before_it_was_emptied": {"height_A": -0.68, "neighbours_A": {"N": [2.01]}, "next_atom_beyond_those_A": 2.46, "Voronoi_volume_A3": 12.8}, "nearest_atom_to_that_site_now_A": 2.1, "Li_to_that_A": 3.56, "over_the_lowest_form_eV": {"r²SCAN": 0.75}}, {"form": "C", "Li": {"height_A": -0.28, "neighbours_A": {"N": [1.94]}, "next_atom_beyond_those_A": 2.53, "Voronoi_volume_A3": 13.0, "from_the_nearest_Cu_site_A": 0.54, "Bader_charge_e": 0.87}, "emptiest_Cu_site_before_it_was_emptied": {"height_A": -2.71, "neighbours_A": {"Cu": [2.5, 2.5, 2.51, 2.51, 2.52, 2.53, 2.53, 2.54, 2.54, 2.55, 2.55, 2.56]}, "next_atom_beyond_those_A": 3.55, "Voronoi_volume_A3": 11.4}, "nearest_atom_to_that_site_now_A": 2.32, "Li_to_that_A": 3.58, "over_the_lowest_form_eV": {"r²SCAN": 0.81}}, {"form": "D", "Li": {"height_A": -1.62, "neighbours_A": {"N": [2.24], "Cu": [2.47, 2.5, 2.56, 2.71, 2.78], "Si": [2.72, 2.85]}, "next_atom_beyond_those_A": 3.02, "Voronoi_volume_A3": 15.0, "from_the_nearest_Cu_site_A": 1.26, "Bader_charge_e": 0.87}, "emptiest_Cu_site_before_it_was_emptied": {"height_A": -0.68, "neighbours_A": {"N": [2.0]}, "next_atom_beyond_those_A": 2.41, "Voronoi_volume_A3": 12.2}, "nearest_atom_to_that_site_now_A": 1.98, "Li_to_that_A": 3.51, "over_the_lowest_form_eV": {"r²SCAN": 1.15}}], "lowest_form_over_the_lowest_state_of_Li_here_eV": {"r²SCAN": 0.44, "PBEsol": 0.52, "RPBE": 0.4}, "main_hops": [{"hop": 1, "between_forms": ["A", "C"], "atoms_that_move_A": [["Cu", 2.52], ["Li", 1.58]], "Li_at_the_top": {"height_A": -0.13, "neighbours_A": {"N": [1.94, 2.31]}, "next_atom_beyond_those_A": 2.58, "Voronoi_volume_A3": 13.3, "Bader_charge_e": 0.87}, "top_over_its_two_ends_eV": {"r²SCAN": [1.18, 0.37]}, "top_over_the_lowest_form_eV": {"r²SCAN": 1.18}}, {"hop": 2, "between_forms": ["D", "one that isn't listed"], "atoms_that_move_A": [["Cu", 2.25]], "Cu_at_the_top": {"height_A": -1.49, "neighbours_A": {"Cu": [2.4, 2.43, 2.51, 2.55, 2.62], "Si": [2.48]}, "next_atom_beyond_those_A": 2.93, "Voronoi_volume_A3": 15.2, "Bader_charge_e": 0.04}, "top_over_the_lowest_form_eV": {"r²SCAN": 1.33}}, {"hop": 3, "between_forms": ["one that isn't listed", "one that isn't listed"], "atoms_that_move_A": [["Cu", 2.91], ["Li", 0.95]], "Li_at_the_top": {"height_A": -1.62, "neighbours_A": {"N": [2.27], "Cu": [2.5, 2.53, 2.54, 2.55, 2.93], "Si": [2.68, 2.86]}, "next_atom_beyond_those_A": 3.05, "Voronoi_volume_A3": 14.6, "Bader_charge_e": 0.87}, "top_over_the_lowest_form_eV": {"r²SCAN": 1.4}}, {"hop": 4, "between_forms": ["one that isn't listed", "one that isn't listed"], "atoms_that_move_A": [["Cu", 2.41]], "Cu_at_the_top": {"height_A": -2.74, "neighbours_A": {"Cu": [2.32, 2.38, 2.41, 2.43, 2.47, 2.6, 2.77, 2.78], "Li": [2.77]}, "next_atom_beyond_those_A": 3.06, "Voronoi_volume_A3": 13.6, "Bader_charge_e": -0.03}, "top_over_the_lowest_form_eV": {"r²SCAN": 1.4}}, {"hop": 5, "between_forms": ["B", "D"], "atoms_that_move_A": [["Cu", 2.29]], "Cu_at_the_top": {"height_A": -0.79, "neighbours_A": {"Si": [2.28], "Cu": [2.37, 2.42, 2.44, 2.8, 2.8], "N": [2.56, 2.68]}, "next_atom_beyond_those_A": 3.11, "Voronoi_volume_A3": 14.5, "Bader_charge_e": 0.03}, "top_over_its_two_ends_eV": {"r²SCAN": [0.68, 0.28]}, "top_over_the_lowest_form_eV": {"r²SCAN": 1.42}}], "lowest_route_along_[-101]": {"hops_in_a_repeat": 23, "repeat_A": {"[-101]": 3.79, "[1-21]": 6.57}, "highest_hop": 5, "migration_barrier_eV": {"r²SCAN": 1.42, "PBEsol": 1.4, "RPBE": 1.3}}, "lowest_route_along_[1-21]": {"hops_in_a_repeat": 23, "repeat_A": {"[-101]": 3.79, "[1-21]": 6.57}, "highest_hop": 5, "migration_barrier_eV": {"r²SCAN": 1.42, "PBEsol": 1.4, "RPBE": 1.3}}}, {"defect": "Li as an interstitial, or on a site beside an interstitial Cu atom", "searched": {"PET-MAD": {"starts": 160, "forms": 21, "paths": 151}, "r²SCAN": {"forms": 3, "paths": 4}}, "forms": [{"form": "A", "Li": {"height_A": -1.18, "neighbours_A": {"N": [1.85]}, "next_atom_beyond_those_A": 2.31, "Voronoi_volume_A3": 12.5, "from_the_nearest_Cu_site_A": 2.13, "Bader_charge_e": 0.85}, "over_the_lowest_form_eV": {"r²SCAN": 0.0}}, {"form": "B", "Li": {"height_A": -0.27, "neighbours_A": {"N": [1.95]}, "next_atom_beyond_those_A": 2.54, "Voronoi_volume_A3": 13.1, "from_the_nearest_Cu_site_A": 0.58, "Bader_charge_e": 0.87}, "Cu_atom_farthest_off_a_site": {"height_A": -1.19, "neighbours_A": {"N": [2.03], "Cu": [2.23, 2.36], "Si": [2.25]}, "next_atom_beyond_those_A": 2.6, "Voronoi_volume_A3": 12.7, "from_the_nearest_Cu_site_A": 1.8}, "Li_to_that_A": 2.78, "host_atoms_well_off_their_sites": 1, "over_the_lowest_form_eV": {"r²SCAN": 0.16}}], "lowest_form_over_the_lowest_state_of_Li_here_eV": {"r²SCAN": 0.26, "PBEsol": 0.2, "RPBE": 0.18}, "main_hops": [{"hop": 1, "between_forms": ["A", "B"], "atoms_that_move_A": [["Cu", 3.58], ["Li", 3.36], ["Cu", 2.94]], "Li_at_the_top": {"height_A": -0.81, "neighbours_A": {"N": [1.99, 2.35], "Cu": [2.3, 2.48, 2.58, 2.66], "Si": [2.46, 2.49]}, "next_atom_beyond_those_A": 2.82, "Voronoi_volume_A3": 12.4, "Bader_charge_e": 0.85}, "top_over_its_two_ends_eV": {"r²SCAN": [1.49, 1.34]}, "top_over_the_lowest_form_eV": {"r²SCAN": 1.49}}], "lowest_route_along_[-101]": {"hops_in_a_repeat": 6, "repeat_A": {"[-101]": 3.79, "[1-21]": 6.57}, "highest_hop": 1, "migration_barrier_eV": {"r²SCAN": 1.49, "PBEsol": 1.63, "RPBE": 1.27}}, "lowest_route_along_[1-21]": {"hops_in_a_repeat": 6, "repeat_A": {"[-101]": 3.79, "[1-21]": 6.57}, "highest_hop": 1, "migration_barrier_eV": {"r²SCAN": 1.49, "PBEsol": 1.63, "RPBE": 1.27}}}], "result": {"in the perfect crystal": {"carried_in_r²SCAN_by": "Li in place of Cu, with one Cu vacancy", "activation_energy_eV": {"r²SCAN": 1.89, "PBEsol": 2.0, "RPBE": 1.63}}, "along [-101]": {"carried_in_r²SCAN_by": "Li as an interstitial, or on a site beside an interstitial Cu atom", "activation_energy_eV": {"r²SCAN": 1.76, "PBEsol": 1.83, "RPBE": 1.45}}, "along [1-21]": {"carried_in_r²SCAN_by": "Li as an interstitial, or on a site beside an interstitial Cu atom", "activation_energy_eV": {"r²SCAN": 1.76, "PBEsol": 1.83, "RPBE": 1.45}}, "segregation_energy_eV_negative_if_bound": {"r²SCAN": -0.73, "PBEsol": -0.65, "RPBE": -0.68}, "easiest_top_over_the_lowest_state_in_the_perfect_crystal_eV": {"r²SCAN": 1.02, "PBEsol": 1.18, "RPBE": 0.77}, "easiest_direction_less_the_perfect_crystal_eV": {"r²SCAN": -0.13, "PBEsol": -0.17, "RPBE": -0.18}, "agreement": "The methods agree on the sign. In r²SCAN, PBEsol and RPBE the activation energy is lower along the interface. They span 0.05 eV, or 28% of the largest.", "with_the_segregation_energy_counted": {"about": "That difference plus the segregation energy is the change in the activation energy of the flux of Li, while it's dilute and in equilibrium with the perfect crystal. A strongly bound one soon fills its sites, and then gains less.", "easiest_direction_less_the_perfect_crystal_eV": {"r²SCAN": -0.86, "PBEsol": -0.82, "RPBE": -0.86}, "agreement": "The methods agree on the sign. In r²SCAN, PBEsol and RPBE that flux has a lower activation energy along the interface. They span 0.04 eV, or 5% of the largest."}, "log10_rates": {"about": "The common logarithm of (kT/h) exp(−E/kT), per second, with that activation energy as E. The prefactor is assumed, and entropies and correlation are left out, so it may be off by a few powers of ten.", "at_100_C": {"easiest direction": {"r²SCAN": -10.9, "PBEsol": -11.8, "RPBE": -6.7, "spread": 5.1}, "perfect crystal": {"r²SCAN": -12.6, "PBEsol": -14.1, "RPBE": -9.1, "spread": 5.0}}, "at_400_C": {"easiest direction": {"r²SCAN": -0.0, "PBEsol": -0.6, "RPBE": 2.3, "spread": 2.9}, "perfect crystal": {"r²SCAN": -1.0, "PBEsol": -1.8, "RPBE": 0.9, "spread": 2.7}}}}, "structures": {"of": "Li as an interstitial, or on a site beside an interstitial Cu atom, at the interface, relaxed in r²SCAN", "cell_A": [[7.5849, 0.0, 0.0], [-3.7924, 6.5687, 0.0], [0.0, 0.0, 25.8632]], "interface_at_z_A": 12.93, "symbols": "Si Si Si N N N N Si Si Si N N N N Cu Cu Cu Cu Cu Cu Cu Cu Cu Si Si Si N N N N Si Si Si N N N N Si Si Si N N N N Si Si Si N N N N Si Si Si N N N N Si Si Si N N N N Cu Cu Cu Cu Cu Cu Cu Cu Cu Cu Cu Cu Cu Cu Cu Cu Cu Cu Cu Cu Cu Cu Cu Cu Cu Cu Cu Cu Cu Cu Cu Cu Cu Cu Cu Cu Cu Cu Cu Cu Cu Cu Cu Cu Cu Cu Cu Cu Cu Cu Cu Li", "lowest_form_A": [[0.22, 2.67, 22.4], [1.38, 5.42, 22.4], [-1.58, 5.06, 22.4], [0.01, 4.39, 22.44], [6.22, 1.98, 22.35], [2.78, 4.4, 22.35], [2.4, 0.21, 22.35], [3.6, 3.95, 23.8], [2.38, 1.15, 23.8], [5.42, 1.49, 23.8], [3.8, 2.2, 23.8], [-2.41, 4.61, 23.84], [1.02, 2.18, 23.84], [1.41, 6.37, 23.84], [2.53, 3.04, 25.83], [1.3, 5.21, 25.47], [3.7, 0.68, 25.83], [5.16, 2.87, 25.83], [3.75, 5.14, 25.85], [6.37, 0.77, 25.85], [0.07, 2.86, 25.47], [-1.35, 5.09, 25.47], [1.28, 0.68, 25.85], [0.29, 2.63, 13.67], [1.39, 5.51, 13.67], [-1.66, 5.02, 13.67], [0.0, 4.39, 13.6], [6.25, 2.03, 13.66], [2.72, 4.41, 13.66], [2.42, 0.16, 13.66], [3.56, 3.91, 15.09], [2.43, 1.14, 15.09], [5.4, 1.54, 15.09], [3.8, 2.2, 15.0], [-2.43, 4.6, 15.16], [1.04, 2.17, 15.16], [1.41, 6.4, 15.16], [0.21, 2.67, 16.59], [1.39, 5.42, 16.58], [-1.58, 5.07, 16.58], [0.0, 4.39, 16.55], [6.21, 1.98, 16.57], [2.78, 4.39, 16.57], [2.41, 0.22, 16.57], [3.6, 3.91, 18.02], [2.41, 1.17, 18.02], [5.38, 1.52, 18.02], [3.8, 2.2, 18.0], [-2.41, 4.62, 18.03], [1.01, 2.18, 18.03], [1.42, 6.36, 18.03], [0.21, 2.67, 19.48], [1.39, 5.42, 19.48], [-1.58, 5.07, 19.48], [0.01, 4.39, 19.48], [6.21, 1.97, 19.47], [2.79, 4.4, 19.47], [2.39, 0.22, 19.47], [3.6, 3.91, 20.91], [2.41, 1.17, 20.91], [5.38, 1.51, 20.92], [3.8, 2.2, 20.93], [-2.4, 4.62, 20.93], [1.01, 2.18, 20.93], [1.41, 6.36, 20.93], [3.8, 2.2, 1.97], [2.5, 4.42, 1.95], [1.26, 6.57, 1.93], [-1.21, 2.22, 1.95], [-2.51, 4.38, 1.93], [0.01, 0.01, 1.99], [1.27, 2.21, 1.93], [0.01, 4.39, 1.66], [-1.26, 6.53, 1.95], [5.07, 1.47, 3.99], [3.79, 3.67, 3.99], [2.52, 5.85, 3.99], [0.01, 1.48, 3.99], [-1.25, 3.67, 3.95], [-2.52, 5.84, 3.99], [2.53, 1.46, 3.99], [1.25, 3.67, 3.95], [0.01, 5.83, 3.95], [0.0, 2.93, 6.02], [-1.26, 5.12, 6.02], [1.26, 0.73, 6.03], [2.52, 2.93, 6.03], [1.26, 5.12, 6.02], [3.8, 0.73, 6.03], [5.06, 2.93, 6.03], [3.8, 5.13, 6.03], [6.33, 0.73, 6.03], [1.26, 2.17, 8.06], [-0.0, 4.39, 8.04], [2.5, 0.03, 8.08], [3.79, 2.2, 8.09], [2.55, 4.41, 8.08], [5.08, 0.02, 8.06], [6.32, 2.17, 8.08], [-2.55, 4.41, 8.06], [-0.0, 0.01, 8.14], [2.53, 1.49, 10.18], [1.3, 3.64, 9.99], [0.0, 5.9, 10.0], [5.03, 1.47, 10.19], [3.8, 3.65, 10.18], [2.51, 5.82, 10.23], [-0.02, 1.5, 10.23], [-1.31, 3.65, 10.0], [-2.5, 5.85, 10.23], [2.41, 3.02, 12.2], [6.23, 0.6, 12.24], [5.2, 2.99, 12.2], [3.96, 5.11, 12.24], [1.19, 0.89, 12.24], [3.77, 0.59, 12.2], [0.0, 4.39, 11.75]], "top_of_the_easiest_route_A": [[0.22, 2.67, 22.4], [1.38, 5.42, 22.4], [-1.58, 5.06, 22.4], [0.01, 4.39, 22.44], [6.22, 1.98, 22.35], [2.78, 4.4, 22.35], [2.4, 0.21, 22.35], [3.6, 3.95, 23.8], [2.38, 1.15, 23.8], [5.42, 1.49, 23.8], [3.8, 2.2, 23.8], [-2.41, 4.61, 23.84], [1.02, 2.18, 23.84], [1.41, 6.37, 23.84], [2.53, 3.04, 25.83], [1.3, 5.21, 25.47], [3.7, 0.68, 25.83], [5.16, 2.87, 25.83], [3.75, 5.14, 25.85], [6.37, 0.77, 25.85], [0.07, 2.86, 25.47], [-1.35, 5.09, 25.47], [1.28, 0.68, 25.85], [0.24, 2.68, 13.63], [1.42, 5.49, 13.67], [-1.7, 5.07, 13.77], [-0.04, 4.45, 13.53], [6.22, 2.02, 13.65], [2.7, 4.35, 13.7], [2.31, 0.18, 13.7], [3.54, 3.88, 15.12], [2.37, 1.16, 15.08], [5.4, 1.53, 15.09], [3.78, 2.17, 14.96], [-2.46, 4.57, 15.21], [1.01, 2.22, 15.14], [1.41, 6.38, 15.16], [0.18, 2.69, 16.58], [1.38, 5.42, 16.59], [-1.6, 5.08, 16.61], [-0.02, 4.4, 16.55], [6.19, 1.98, 16.57], [2.76, 4.37, 16.59], [2.37, 0.24, 16.57], [3.58, 3.91, 18.03], [2.39, 1.18, 18.02], [5.37, 1.51, 18.02], [3.79, 2.2, 17.99], [-2.43, 4.62, 18.05], [1.0, 2.19, 18.03], [1.41, 6.36, 18.04], [0.2, 2.68, 19.48], [1.38, 5.42, 19.49], [-1.59, 5.08, 19.49], [-0.0, 4.39, 19.48], [6.2, 1.97, 19.47], [2.78, 4.4, 19.48], [2.38, 0.23, 19.47], [3.6, 3.91, 20.92], [2.4, 1.17, 20.92], [5.38, 1.51, 20.92], [3.79, 2.2, 20.93], [-2.41, 4.62, 20.94], [1.01, 2.19, 20.93], [1.4, 6.36, 20.93], [3.81, 2.19, 1.97], [2.51, 4.4, 1.94], [1.27, 6.55, 1.92], [-1.2, 2.21, 1.94], [-2.49, 4.38, 1.93], [0.02, -0.0, 1.98], [1.29, 2.2, 1.93], [0.02, 4.38, 1.66], [-1.25, 6.52, 1.95], [5.1, 1.45, 3.97], [3.82, 3.65, 3.98], [2.56, 5.83, 3.97], [0.04, 1.46, 3.98], [-1.21, 3.66, 3.94], [-2.49, 5.82, 3.99], [2.56, 1.44, 3.99], [1.28, 3.65, 3.94], [0.04, 5.81, 3.94], [0.05, 2.9, 5.98], [-1.22, 5.1, 6.0], [1.3, 0.71, 6.04], [2.57, 2.91, 6.04], [1.33, 5.1, 5.98], [3.84, 0.71, 6.02], [5.1, 2.91, 6.01], [3.84, 5.1, 6.03], [6.38, 0.7, 6.0], [1.32, 2.15, 8.09], [0.11, 4.36, 7.93], [2.55, -0.0, 8.09], [3.85, 2.17, 8.09], [2.62, 4.36, 8.1], [5.16, -0.01, 8.03], [6.39, 2.11, 7.99], [-2.5, 4.37, 8.04], [0.07, -0.03, 8.14], [2.62, 1.45, 10.25], [1.32, 3.63, 10.03], [0.09, 5.79, 9.92], [5.12, 1.44, 10.14], [3.88, 3.59, 10.24], [2.58, 5.79, 10.21], [0.05, 1.44, 10.21], [-1.11, 3.6, 9.8], [-2.42, 5.77, 10.27], [2.16, 3.09, 12.19], [6.17, 0.54, 12.24], [5.8, 3.74, 11.94], [3.87, 5.11, 12.28], [1.13, 0.88, 12.26], [4.29, 2.04, 12.42], [-0.35, 6.3, 12.12]]}, "notes_on_the_results": {"doubts": ["For Li as an interstitial, or on a site beside an interstitial Cu atom, at the interface: it probably lies lower just beyond the searched zone, so it may not stay at the interface.", "For Li as an interstitial, or on a site beside an interstitial Cu atom, at the interface: its highest hop along [-101] moves 3 atoms at once, by 9.9 Å in all, in a cell only 7.6 Å wide, so its barrier may depend on that width.", "For Li as an interstitial, or on a site beside an interstitial Cu atom, at the interface: its highest hop along [1-21] moves 3 atoms at once, by 9.9 Å in all, in a cell only 7.6 Å wide, so its barrier may depend on that width."]}, "run_times": ["search for forms and paths on the learned potential PET-MAD, 19 runs (107 to 117 atoms): 1 to 1,121 s each on 8 vCPUs (AMD EPYC, AMD EPYC 9755, Intel Xeon).", "search for forms and paths on the learned potential PET-MAD, 3 runs (115 to 117 atoms): 30 to 2,010 s each on 16 vCPUs (AMD EPYC, Intel Xeon).", "force constants on the learned potential PET-MAD, from which DFT's optimiser starts, 12 runs (115 to 117 atoms): 32 to 279 s each on 8 vCPUs (AMD EPYC, Intel Xeon).", "r²SCAN relaxations of forms, paths and saddles in the DFT code, 15 runs (115 to 117 atoms): 13 to 115 s each on one H100.", "r²SCAN single point, with a search for lower electronic states, in the DFT code, 21 runs (107 to 117 atoms): 29 to 55 s each on one H100.", "PBEsol stresses of the perfect crystal, for its lattice, in the DFT code (1 atoms): 4 s on 16 vCPUs (AMD EPYC).", "PBEsol single point, with a search for lower electronic states, in the DFT code, 11 runs (107 to 117 atoms): 19 to 26 s each on one H100.", "RPBE stresses of the perfect crystal, for its lattice, in the DFT code (1 atoms): 5 s on 16 vCPUs (AMD EPYC).", "RPBE single point, with a search for lower electronic states, in the DFT code, 11 runs (107 to 117 atoms): 20 to 30 s each on one H100.", "r²SCAN single point, with a search for lower electronic states, in the DFT code (116 atoms): 39 s on one H200.", "PBEsol single point, with a search for lower electronic states, in the DFT code (116 atoms): 24 s on one H200.", "RPBE single point, with a search for lower electronic states, in the DFT code (116 atoms): 19 s on one H200.", "r²SCAN relaxations of forms, paths and saddles in the DFT code, 12 runs (107 to 108 atoms): 195 to 518 s each on 8 vCPUs (AMD EPYC 9755)."]}